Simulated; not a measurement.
{"film": "amorphous In–Zn oxide (In:Zn = 5:1)", "defect": "an oxygen vacancy", "method": "Plane-wave PAW DFT in VASP 6.6.1, with the potentials In_d, Ga_d_GW, Zn, O and H, at 450 eV, in a periodic amorphous cell of about 72 metal atoms, made self-consistent at the one k-point (¼, ¼, ¼). Each run begins with a rough one in PBEsol, which in a charged cell gives a BRMIX warning, as it starts from neutral atoms. Every run is a single point at a structure that r²SCAN relaxed in our DFT code, in a cell that a learned potential had quenched. A defect's structure is a minimum from a search about one site. It needn't be the lowest there, nor its charge the stable one. The cell has one defect for about 100 O, and a uniform background cancels any charge. Its O are matched to the perfect film's by the least movement, which also names any vacant site, and a distance from the defect is from the nearest of that site and its H. r²SCAN and LAK are meta-GGAs, and HSE06 is a screened hybrid. A quadrupole coupling, as NMR sees it, is C_Q = eQV_zz/h, where V_zz is the largest principal value in size of the electric field gradient at the nucleus, with the atoms at rest and no spin. η is that tensor's asymmetry, from 0 to 1, and near 1 the sign of C_Q means little. Q is 2.85783 for ²H, −25.58 for ¹⁷O, 772 for ¹¹⁵In, 107 for ⁷¹Ga and 122 for ⁶⁷Zn, in mb (Pyykkö, Mol. Phys. 116, 1328, 2018), the last good to 8%. The cores are frozen, so their polarisation is left out. The atoms described are any H, any hydroxyl's O, the nearest metal to any H on metal and, where electrons are trapped, the nearby metal or pair of metals whose spheres gain most s electrons in r²SCAN. Beside an H, those must also match the metals that hold the electrons in our DFT code. If that leaves no O or no metal, the most changed one is added, which is that within 4 Å whose 1s level the defect moves most, up or down. In, Ga and Zn count as bonded to O within 2.65, 2.35 and 2.5 Å, and to H within 2.45, 2.2 and 2.25, and H to O within 1.3.", "film's_making": "The film is modelled by 7 cubic, periodic and stoichiometric cells of 174 atoms, with no surface and no hydrogen of their own. A learned potential cooled each from a melt, at 30 K/ps from 1,900 to 700 K, at no pressure. Most compositions were cooled more slowly, but those like this one then tend to crystallise. 1 more of this film's cells was dropped for beginning to crystallise. r²SCAN relaxed the cells to zero pressure, though a cube keeps a shear stress of about 1 GPa, and aged them: it put a vacancy (neutral, and +2) or a proton at each O, or a hydride beside each metal atom, relaxed, undid that and relaxed again, and kept any form that was over 0.04 eV lower with no O–O or metal–metal bond. A wider search can still find lower ones. A sputtered or ALD film isn't made so, and its structure may differ.", "known_errors": "Against PySCF's r²SCAN with all electrons in 11 small molecules, the gradients at In, Ga and Zn were on average 10 to 12% too small with the usual potentials, and 2 to 4% with semicore ones, which free the next s and p shells. With either they were about 4% too small at O, and 3% too large at H. In four cells of amorphous InGaZnO₄, semicore potentials raised In's by 10%, Ga's by 9% and Zn's by 4%. No value here is corrected for that. In five defects' cells with the usual potentials, a cutoff of 600 eV or four k-points moved an element's in r²SCAN by under 1% on average. No larger cell was tried, and no second code has repeated a film.", "lab_check": "Against seven measured couplings of Zn, Ga and O in crystalline oxides and hydroxides, r²SCAN's median miss was 20%, which misses our bar of 15%, LAK's 20% and HSE06's 18%. r²SCAN's were 20 to 26% too small at three Ga, 43% at the one Zn, and up to 17% too large at three O. With semicore potentials, which we tried afterwards, its median miss was 18%. We found none at In or H, or in a film.", "series": "Quadrupole couplings: oxygen vacancies in amorphous In–Zn oxide (In:Zn = 5:1)", "cell": {"name": "cell 5, site 156, from a later search", "atoms_with_no_defect": "In60 Zn12 O102", "side_Å": 13.24, "film's_density_g/cm³": 6.63}, "charge": "+2", "metals_about_the_vacant_site_in_the_perfect_film": "In3Zn", "atoms_within_4_Å_of_the_defect_or_described_below,_by_their_numbers_in_this_cell,_xyz_in_Å": "the vacant site: 0.00 0.00 0.00; O 83: -1.32 0.99 -0.33; In 17: 0.17 1.27 -1.79; In 12: -1.07 1.00 1.79; O 144: 0.39 -0.75 -2.30; O 112: -0.65 -2.37 0.94; O 154: 2.15 1.27 -0.89; Zn 60: 2.63 -0.46 -0.16; In 28: -0.86 -2.17 -1.43; O 153: 0.90 1.82 1.87; O 134: -2.78 -1.59 -0.67; O 95: -0.50 -0.42 3.22; In 10: -3.34 0.44 -0.55; In 52: 1.67 3.07 0.28; O 147: -3.14 0.17 1.64; In 56: -2.62 -1.81 1.56; O 75: 2.67 -2.22 -0.90; O 166: 0.31 3.33 -1.42; O 127: 3.43 -0.14 1.47; In 5: 0.28 -2.34 3.00", "nuclei": [{"nucleus": "¹⁷O of atom 83", "is": "the most changed O within 4 Å", "neighbours_(and_how_many_O_each_metal_has)": "In at 2.10 Å (5 O), In at 2.11 Å (5 O), In at 2.14 Å (5 O)", "from_the_defect_Å": 1.68, "in_the_perfect_film": "In at 2.05 Å (5 O), In at 2.14 Å (6 O), In at 2.20 Å (6 O)", "moved_from_there_Å": 1.64, "in_the_perfect_film_in_r²SCAN": {"C_Q_MHz": 4.73, "η": 0.27}, "C_Q_MHz": {"r²SCAN": 5.21, "LAK": 4.82, "HSE06": 5.53}, "η": {"r²SCAN": 0.21, "LAK": 0.28, "HSE06": 0.17}}, {"nucleus": "⁶⁷Zn of atom 60", "is": "the most changed metal within 4 Å", "neighbours": "O at 1.85, 1.91 and 1.94 Å; nearest metal Zn at 3.28 Å", "from_the_defect_Å": 2.68, "in_the_perfect_film": "O at 1.89, 1.98, 2.03 and 2.15 Å; nearest metal In at 3.19 Å", "moved_from_there_Å": 0.57, "in_the_perfect_film_in_r²SCAN": {"C_Q_MHz": 23.6, "η": 0.5}, "C_Q_MHz": {"r²SCAN": 55.0, "LAK": 56.1, "HSE06": 55.4}, "η": {"r²SCAN": 0.17, "LAK": 0.17, "HSE06": 0.19}}], "other_atoms_within_4_Å": {"columns": "the atom (and its neighbours), its distance from the defect in Å, C_Q in MHz in the perfect film in r²SCAN, the same here in r²SCAN, LAK and HSE06, and η here in r²SCAN", "rows": ["In 17 (5 O, was 6 O) 2.20 -144 -194 -193 -204 0.59", "In 12 (5 O) 2.31 63 123 121 129 0.66", "O 144 (In4) 2.45 2.29 2.72 2.54 2.88 0.39", "O 112 (In4) 2.63 -1.52 -1.94 -1.94 -2.01 0.22", "O 154 (In3Zn) 2.65 1.86 1.98 1.93 2.03 0.49", "In 28 (6 O, was 5 O) 2.73 200 275 272 290 0.87", "O 153 (In4) 2.77 -2.74 -2.85 -2.66 -3.02 0.56", "O 134 (In4) 3.28 -2.64 -2.25 -2.09 -2.41 0.76", "O 95 (In3) 3.28 4.46 4.76 4.32 5.08 0.52", "In 10 (5 O) 3.42 -69 313 309 329 0.37", "In 52 (6 O) 3.50 128 -81 -80 -86 0.89", "O 147 (In4) 3.55 1.93 0.80 -0.73 0.89 0.97", "In 56 (5 O, was 6 O) 3.55 -315 -276 -273 -290 0.99", "O 75 (In2Zn2) 3.59 2.25 1.25 1.15 1.30 0.70", "O 166 (In3Zn) 3.63 1.58 -1.04 0.89 -1.16 0.95", "O 127 (In2Zn) 3.74 5.01 4.69 4.26 5.00 0.23", "In 5 (5 O) 3.81 216 175 172 186 0.93"]}, "run_times": ["r²SCAN ground state, with core levels and field gradients, in VASP, 2 runs (173 to 174 atoms): 475 to 573 s each on 16 vCPUs (AMD EPYC, Intel Xeon).", "LAK ground state, with core levels and field gradients, in VASP (173 atoms): 942 s on 16 vCPUs (Intel Xeon).", "HSE06 ground state, with core levels and field gradients, in VASP (173 atoms): 3,149 s on 16 vCPUs (Intel Xeon)."]}